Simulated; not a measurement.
{"formula": "C11H7ClN4O", "space_group": "P-1", "property": "orbital make-up of the electronic states", "method": {"name": "r²SCAN+rVV10, with Löwdin's projections of the states", "program": "our DFT code", "known_error": "In our tests on 61 crystals, our DFT code and VASP agreed within 0.05 eV on a centre and 1 point on a share nine times in ten, but another choice of orbitals often changes a share by 10 to 60% of itself, and typically moves a centre by 0.1 eV, or by 0.3 for an early metal's d and 0.7 for a metal's p."}, "notes": ["Our DFT code projects the states on free atoms' orbitals, made orthogonal by Löwdin's method, and our own script averages over energy, so counts and shares are approximate.", "A shell's centre is the mean energy of the middle 80% of its filled states, over all its element's atoms, and its marks are the means around their 10% and 90% points. Its count includes its share of the bonds, so a formally empty shell has one too.", "What a shell has below the lowest energy that is counted, as in the 2s bands of N, O and F, is left out, so its count can be short.", "Energies are from the valence-band top, and states are counted down to −12 eV. A shell may have gaps between its marks, so its centre is a mean and needn't be a level. Weight in a distant band can pull a mark far out, and the centre too.", "The shares of the highest filled and the lowest empty state are means over any states that are degenerate with them. Those within 0.3 eV can differ, since a flatter band nearby can outweigh that state.", "The rest of the states lies in shells that aren't named, such as most elements' outer s, or in no orbital, as between the atoms.", "The remaining notes are on the crystal's structure and ground state.", "In a crystal of molecules, the gap in r²SCAN+rVV10 was typically 35 to 45% narrower than by G₀W₀ in our tests."], "values": {"filled_shells": {"C 2p": {"electrons_per_atom": 2.5, "centre_eV": -5.76, "lower_mark_eV": -9.7, "upper_mark_eV": -2.0}, "H 1s": {"electrons_per_atom": 0.6, "centre_eV": -6.08, "lower_mark_eV": -9.6, "upper_mark_eV": -3.1}, "O 2p": {"electrons_per_atom": 4.6, "centre_eV": -3.65, "lower_mark_eV": -7.0, "upper_mark_eV": -1.3}, "N 2p": {"electrons_per_atom": 3.3, "centre_eV": -4.53, "lower_mark_eV": -8.8, "upper_mark_eV": -1.5}, "Cl 3p": {"electrons_per_atom": 5.0, "centre_eV": -3.59, "lower_mark_eV": -6.7, "upper_mark_eV": -1.6}}, "shares_within_0.3_eV_of_the_valence_band_top_percent": {"C 2p": 49, "N 2p": 33, "H 1s": 6, "Cl 3p": 6, "O 2p": 4, "the rest": 1}, "shares_within_0.3_eV_of_the_conduction_band_bottom_percent": {"C 2p": 72, "N 2p": 16, "O 2p": 4, "H 1s": 2, "Cl 3p": 1, "the rest": 4}, "shares_of_the_highest_filled_state_percent": {"C 2p": 49, "N 2p": 34, "H 1s": 7, "Cl 3p": 7, "O 2p": 2, "the rest": 1}, "shares_of_the_lowest_empty_state_percent": {"C 2p": 72, "N 2p": 13, "O 2p": 7, "Cl 3p": 2, "H 1s": 1, "the rest": 4}}, "structure": {"cell": {"a": 5.836, "b": 8.808, "c": 10.063, "alpha": 82.16, "beta": 82.34, "gamma": 81.74}, "sites": [["C", "2i", 0.0061, 0.2699, 0.0671], ["C", "2i", 0.0007, 0.842, 0.3719], ["C", "2i", 0.0682, 0.7266, 0.7938], ["C", "2i", 0.1171, 0.8172, 0.0053], ["C", "2i", 0.1352, 0.2699, 0.79], ["C", "2i", 0.1361, 0.8813, 0.2377], ["C", "2i", 0.1912, 0.3439, 0.0038], ["C", "2i", 0.2615, 0.3457, 0.865], ["C", "2i", 0.2925, 0.3483, 0.552], ["C", "2i", 0.3145, 0.9642, 0.2124], ["C", "2i", 0.4604, 0.4151, 0.8074], ["H", "2i", 0.1007, 0.0547, 0.5901], ["H", "2i", 0.1087, 0.7847, 0.4494], ["H", "2i", 0.2108, 0.3568, 0.4596], ["H", "2i", 0.2849, 0.4019, 0.0636], ["H", "2i", 0.2947, 0.4641, 0.5779], ["H", "2i", 0.4103, 0.9936, 0.1158], ["H", "2i", 0.4703, 0.2902, 0.5341], ["O", "2i", 0.2762, 0.8913, 0.9559], ["N", "2i", 0.0385, 0.8123, 0.1436], ["N", "2i", 0.1327, 0.7214, 0.6804], ["N", "2i", 0.1539, 0.2617, 0.6586], ["N", "2i", 0.3714, 0.5295, 0.2335], ["Cl", "2i", 0.4056, 0.0362, 0.3446]], "relaxed_in": "r²SCAN+rVV10", "starting_structure": "a measured one from the Crystallography Open Database"}, "ground_state": {"method": "r²SCAN+rVV10", "program": "our DFT code", "energy_above_hull_meV_per_atom": 342, "magnetic_order": "none"}, "run_times": {"this_property": ["Our DFT code, r²SCAN+rVV10 single point with density of states (48 atoms, 45 k-points, 420-point k-mesh for the density of states): 1.7 min on 16 vCPUs (AMD EPYC)."]}}